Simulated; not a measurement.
{"formula": "Pt3CrO8", "space_group": "P6_3mc", "property": "electric field gradients and quadrupole couplings", "method": {"name": "r²SCAN", "program": "dft", "known_error": "In our tests on 74 crystals, none a known magnet or with a U, 83 quadrupole couplings lay typically 10% from the measured ones, but small ones can be far off, and in four salts with nearly degenerate d orbitals Fe's Mössbauer splittings were mostly 1.6 to 3 times too large."}, "notes": ["The gradients are for atoms at rest. Vzz is the tensor's principal value of largest size. A coupling is the size of eQVzz/h, for the isotope's tabulated quadrupole moment Q (Stone, IAEA, INDC(NDS)-0833, 2021). A site's number counts its element's sites in the structure's order.", "Spin–orbit coupling is left out, which can move the gradients at and beside Pt. In our tests it moved some heavy elements' by next to nothing, and Bi's in Bi₂Se₃ by over half.", "The gradients are those of the magnetic state, whose order, uneven filling of the orbitals or slight distortion can give a site a gradient or an asymmetry that the structure's symmetry forbids. Where it makes a site's atoms differ, the largest is given. An NQR line leaves out the hyperfine field of that order, which would split it.", "The remaining notes are on the crystal's structure and ground state.", "Without a U, r²SCAN can turn an insulating oxide or halide with moments into a metal.", "r²SCAN can give a metal moments that are too large, or that the real one lacks, and can choose the wrong order."], "caution": "Some of these results are doubtful; see the notes after them.", "structure": {"cell": {"a": 6.091, "c": 8.601}, "sites": [["Pt", "6c", 0.1678, 0.8322, 0], ["Cr", "2b", "1/3", "2/3", 0.2881], ["O", "2a", 0, 0, 0.1124], ["O", "2b", "1/3", "2/3", 0.8863], ["O", "6c", 0.1683, 0.8317, 0.3861], ["O", "6c", 0.4754, 0.5246, 0.1339]], "relaxed_in": "r²SCAN", "starting_structure": "a calculated one from the Alexandria database"}, "values": {"sites": {"Pt": {"Vzz_1e21_V_per_m2": null}, "Cr": {"Vzz_1e21_V_per_m2": 4.56, "asymmetry": 0.0, "isotope": "53Cr", "quadrupole_coupling_size_MHz": 16.5, "highest_NQR_line_MHz": 8.27}, "O1": {"Vzz_1e21_V_per_m2": -7.78, "asymmetry": 0.0, "Vzz_axis": "along c", "isotope": "17O", "quadrupole_coupling_size_MHz": 4.81, "highest_NQR_line_MHz": 1.44}, "O2": {"Vzz_1e21_V_per_m2": -7.32, "asymmetry": 0.0, "Vzz_axis": "along c", "isotope": "17O", "quadrupole_coupling_size_MHz": 4.53, "highest_NQR_line_MHz": 1.36}, "O3": {"Vzz_1e21_V_per_m2": -11.6, "asymmetry": 0.1, "Vzz_axis": "at 76° to its shortest bond (to Cr)", "isotope": "17O", "quadrupole_coupling_size_MHz": 7.2, "highest_NQR_line_MHz": 2.15}, "O4": {"Vzz_1e21_V_per_m2": -9.69, "asymmetry": 0.57, "Vzz_axis": "at 31° to its shortest bond (to Cr)", "isotope": "17O", "quadrupole_coupling_size_MHz": 6.0, "highest_NQR_line_MHz": 1.7}}}, "ground_state": {"method": "r²SCAN", "program": "dft", "energy_above_hull_meV_per_atom": 106, "magnetic_order": "ferromagnetic", "kind_of_order_is_decided_in_this_method": false}, "notes_on_the_results": {"notes": ["In 10²¹ V/m², Vzz comes out as −6.89 (asymmetry 0.76) at Pt. That isn't given as a value, since it's what is left of large parts that cancel, on which our codes have disagreed.", "By Löwdin's projections, O1's p orbital along the axis of Vzz holds 1.72 electrons, and the two across it 1.54 each on average; O3's p orbital along the axis of Vzz holds 1.80 electrons, and the two across it 1.55 each on average; O4's p orbital along the axis of Vzz holds 1.75 electrons, and the two across it 1.54 each on average. These counts move charge from anions to cations, so they compare only between sites with like neighbours, and to about 0.03 electron. In our tests such counts followed large changes of a gradient, but not always those of about 10%.", "At Cr, a coarser mesh of k-points may change the gradient by up to a quarter, or by 0.04 × 10²¹ V/m² where it is small.", "The remaining notes are on the crystal's structure and ground state.", "The magnetic order is undecided, since the lowest states are too close to rank with confidence.", "The Cr ions lie on a symmetry axis and, by a rough count from the net moment, may have their d level partly filled, and no run started from a Jahn–Teller distortion that alternates from ion to ion. So r²SCAN could have missed a gap that needs such a distortion, or an order of the orbitals or charges."]}, "run_times": {"this_property": ["r²SCAN single point with electric field gradients, 2 runs (24 atoms, spin-polarised): 65 s (384 k-points) and 76 s (968 k-points) on 16 vCPUs (AMD EPYC).", "r²SCAN single point (24 atoms, 384 k-points, spin-polarised): 42 s on 16 vCPUs (AMD EPYC).", "Together these used 49 vCPU-minutes."]}}